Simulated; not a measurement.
{"formula": "Ag2TeS", "space_group": "P2_1", "property": "electric field gradients and quadrupole couplings", "method": {"name": "r²SCAN", "program": "dft", "known_error": "In our tests on 74 crystals, 83 quadrupole couplings of various elements lay typically 10% from the measured ones, and within 25% four times in five, though small ones can be far off."}, "notes": ["The gradients are for atoms at rest. Vzz is the tensor's principal value of largest size. A coupling is the size of eQVzz/h, for the isotope's tabulated quadrupole moment Q (Stone, IAEA, INDC(NDS)-0833, 2021). A site's number counts its element's sites in the structure's order.", "Spin–orbit coupling is left out, which can move the gradients at and beside Te. In our tests it moved some heavy elements' by next to nothing, and Bi's in Bi₂Se₃ by over half.", "The remaining notes are on the crystal's structure and ground state.", "r²SCAN puts Cu's and Ag's filled d levels too high, so such a compound's gap is typically 0.6 to 1.1 eV too narrow, and can close."], "caution": "The crystal's structure or ground state is in some doubt; see the notes after the results.", "values": {"sites": {"Ag1": {"Vzz_1e21_V_per_m2": -15.6, "asymmetry": 0.18}, "Ag2": {"Vzz_1e21_V_per_m2": -15.5, "asymmetry": 0.4}, "Te": {"Vzz_1e21_V_per_m2": 75.5, "asymmetry": 0.32}, "S": {"Vzz_1e21_V_per_m2": 16.2, "asymmetry": 0.16, "Vzz_axis": "towards a neighbouring Te", "isotope": "33S", "quadrupole_coupling_size_MHz": 27.2, "highest_NQR_line_MHz": 13.6}}}, "structure": {"cell": {"a": 4.499, "b": 9.388, "c": 4.676, "beta": 96.56}, "sites": [["Ag", "2a", 0.0813, 0, 0.0902], ["Ag", "2a", 0.1805, 0.7706, 0.6747], ["Te", "2a", 0.5065, 0.6591, 0.1364], ["S", "2a", 0.2479, 0.3706, 0.6246]], "relaxed_in": "r²SCAN", "starting_structure": "a calculated one from the Alexandria database"}, "ground_state": {"method": "r²SCAN", "program": "dft", "energy_above_hull_meV_per_atom": 69, "magnetic_order": "none"}, "notes_on_the_results": {"notes": ["By Löwdin's projections, S's p orbital along the axis of Vzz holds 1.25 electrons, and the two across it 1.72 each on average. These counts move charge from anions to cations, so they compare only between sites with like neighbours, and to about 0.03 electron. In our tests such counts followed large changes of a gradient, but not always those of about 10%.", "The remaining notes are on the crystal's structure and ground state.", "Another structure of this formula, one from Alexandria in space group Cmc2_1, lies 10 meV per atom below the crystal."]}, "run_times": {"this_property": ["r²SCAN single point with electric field gradients (8 atoms, 210 k-points): 39 s on 4 vCPUs (Intel Xeon).", "r²SCAN single point (8 atoms, 210 k-points): 51 s on 4 vCPUs (Intel Xeon).", "Together these used 6.0 vCPU-minutes."]}}